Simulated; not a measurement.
{"formula": "Zr5Ga2Sb2", "space_group": "Cmce", "property": "optical response and colour of a metal", "method": {"name": "r²SCAN", "program": "dft", "known_error": "In our tests on 21 metals, its reflectance near 633 nm missed the measured one by 4 percentage points in the median, but by 19 to 28 in copper, TiN and AuAl₂, and in an earlier test by 38 in VN."}, "notes": ["The spectrum is that of independent particles, without local fields or spin–orbit coupling. The free electrons' damping isn't calculated, but taken as 0.1 eV. The transitions between bands are smeared by 0.1 eV, and their lifetimes, which would smooth peaks and dips, are left out.", "A reflectance is a flat surface's at normal incidence, and the colour is that of its mirror reflection in daylight. They and ε are means over polarisations. The film is free-standing and has that mean ε, and the sunlight is AM1.5G. The sphere is far smaller than the wavelength, and a value for a range is a mean over photon energy.", "The lowest plasmon is taken as the first energy at which ε₁ rises through zero with an ε₂ under 2, or under 5 if that zero is sharp. The strongest peak of energy loss can lie far higher. Over 8 eV ε₁ often grazes zero, so the plasmon can be many eV wide, and another zero could have counted. Its energy hasn't been tested against measurement."], "values": {"unscreened_plasma_energy_of_free_electrons_eV": 2.31, "least_unscreened_plasma_energy_over_polarisations_eV": 2.19, "polarisation_of_plasmon_and_onset": "along c", "lowest_plasmon_eV": 16.6, "interband_onset_eV": null, "reflectance_percent": {"450 nm": 41, "550 nm": 45, "633 nm": 46, "650 nm": 47}, "permittivity_at_633_nm": {"ε1": 3.4, "ε2": 16}, "interband_ε2": {"0.5 eV": 42, "0.75 eV": 30, "1 eV": 25, "1.25 eV": 25, "1.5 eV": 21, "2 eV": 15, "3 eV": 12, "5 eV": 12}, "colour_CIELAB": {"L*": 73, "a*": -1, "b*": 4, "C*": 4}, "sunlight_absorbed_by_an_opaque_piece_percent": 50, "daylight_through_a_10_nm_film_percent": 30, "width_of_hyperbolic_range_eV": 0.0, "absorption_of_a_small_sphere_in_water_um2_per_um3": {"400 to 700 nm": 15, "700 to 1350 nm": 6.0}, "mean_interband_ε2_from_800_to_2500_nm": 27}, "structure": {"cell": {"a": 14.273, "b": 7.424, "c": 7.357}, "sites": [["Zr", "4a", 0, 0, 0], ["Zr", "16g", 0.1271, 0.1679, 0.33], ["Ga", "8f", 0, 0.1275, 0.6263], ["Sb", "8d", 0.207, 0, 0]], "relaxed_in": "r²SCAN", "starting_structure": "a calculated one from the Alexandria database"}, "ground_state": {"method": "r²SCAN", "program": "dft", "energy_above_hull_meV_per_atom": 26, "magnetic_order": "none"}, "notes_on_the_results": {"notes": ["The free electrons' plasma energy is 2.31 eV (2.3 along a, 2.2 along b and 2.4 along c). The plasmon is given for light polarised along c, where the crystal conducts best. That polarisation's ε₁ first rises through zero at 0.50 eV, but with an ε₂ of 44 that is too damped to count as a plasmon. The lowest zero that is sharp, or has little loss, is the plasmon at 16.60 eV.", "For light polarised along c, the ε₂ of the transitions between bands is already over 1 at 0.3 eV, the lowest energy that is looked at, so no onset is given. A clear window, in which it stays under 1 just above the plasmon, is looked for only where the plasmon lies under 5 eV.", "At 633 nm, depending on the polarisation, it reflects 44% along a, 49% along b and 46% along c, a contrast of 5 points.", "The absorption of a small sphere of it in water has no strong, clear peak between 0.5 and 5 eV, but rises to 43 μm² per μm³ by 5 eV. The sphere's plasmon needs ε₁ near −3.5 and a small ε₂.", "From 5.58 eV to 6.14 eV, ε₁ is negative for one polarisation and positive for another, and that is the widest of several such stretches. But to count as hyperbolic it has to be larger in size than ε₂ in both, and no such range is 0.05 eV wide. Within that stretch it comes nearest at 5.99 eV, where ε is −0.73 + 10i along a, 0.70 + 9.3i along b and 0.25 + 9.7i along c."]}, "run_times": {"this_property": ["r²SCAN single point with independent-particle optics (18 atoms, 144 k-points, 36-point k-mesh for the optics, 278 bands, k·p interpolation between the k-points): 60 s on 16 vCPUs (AMD EPYC)."]}}